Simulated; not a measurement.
{"formula": "PbO", "space_group": "Fmm2", "property": "relaxed structure and formation energy", "method": {"name": "r²SCAN+rVV10", "program": "dft", "known_error": "On layered crystals in our tests, it missed measured formation enthalpies by 0.08 eV per atom and volumes by 1.9% on average. Its competing phases and elements may have used any of our builds. Put on one zero, their energies agreed within 0.13 meV per atom in nine of ten, but about one magnetic run in fifty ended in another state."}, "notes": ["A learned potential took the relaxation's first steps, and DFT finished it. No distortion of lower symmetry was looked for, except any that an order of spins or orbitals brings, so the crystal may be unstable against one.", "The values with spin–orbit coupling rest on a further run, with no atom moved. All the others leave it out. In our tests on four compounds of Pb, formation energies lay 0.12 eV per atom below measured enthalpies on average without the coupling, and 0.03 below with it.", "The hull is built from a list of measured and predicted phases of these elements, in the same method. Most of those were relaxed by a learned potential and then loosely by DFT, which in a few left the potential's cell as it was.", "Without spin–orbit coupling, which lowers free atoms of Tl, Pb, Bi and Po, the cohesive energy is too high.", "The formation energy is relative to fcc Pb and O₂ molecules.", "The gap in r²SCAN+rVV10 is typically 20 to 30% too narrow, by our tests.", "With spin–orbit coupling a gap in r²SCAN+rVV10 is usually too narrow, so it needn't be nearer the real one than the gap without."], "structure": {"cell": {"a": 4.869, "b": 13.786, "c": 5.052}, "sites": [["Pb", "8c", 0, 0.1493, 0], ["O", "8c", 0, 0.1909, 0.447]], "relaxed_in": "r²SCAN+rVV10", "before_relaxation": {"source": "a calculated one from the Open Quantum Materials Database", "space_group": "Fmm2", "cell": {"a": 4.939, "b": 13.4, "c": 5.036}, "sites": [["Pb", "8c", 0, 0.1459, 0], ["O", "8c", 0, 0.1862, 0.463]]}}, "values": {"formation_energy_eV_per_atom": -1.202, "energy_above_hull_meV_per_atom": 69, "cohesive_energy_eV_per_atom": 4.18, "band_gap_eV": 2.12, "gap_is_direct": false, "least_direct_gap_eV": 2.46, "density_g_per_cm3": 8.74, "volume_Å3_per_atom": 21.19, "magnetic_order": "none", "formation_energy_with_spin_orbit_eV_per_atom": -1.082, "band_gap_with_spin_orbit_eV": 1.99, "least_direct_gap_with_spin_orbit_eV": 2.32, "dimensions_of_bonding": 2, "is_polar": true, "nearest_neighbours_Å": {"Pb–O": 2.22}, "neighbours": {"Pb": "5 O (4 at 2.22 to 2.52 and 1 at 2.85 Å)", "O": "5 Pb (4 at 2.22 to 2.52 and 1 at 2.85 Å)"}, "shortest_distances_of_other_pairs_Å": {"Pb–Pb": 3.51}, "lowest_mixture_of_other_formulas": [{"formula": "Pb5O6", "space_group": "P2_1/c", "share_of_atoms": 0.917, "formation_energy_eV_per_atom": -1.172, "structure_is_by_analogy": true}, {"formula": "Pb", "share_of_atoms": 0.083}], "energy_above_that_mixture_meV_per_atom": -128}, "measured": ["Measured on PbO (P4/nmm): band gap 1.94 eV (300 K, optical absorption).", "Measured on PbO (phase not stated): band gap 2.8 eV.", "Measured on PbO (litharge (α, tetragonal), P4/nmm): band gap 1.9 eV.", "Measured on PbO (phase not stated): cohesive energy 661.5 kJ/mol (298.15 K, atomisation enthalpy at 298 K).", "Measured on PbO (phase not stated): cohesive energy 661.5 kJ/mol (standard enthalpy of atomisation at 298 K).", "Measured on PbO (phase not stated): cohesive energy 662 kJ/mol (heats of formation).", "Measured on PbO (phase not stated): density 9.5 g/cm³ (given as relative density).", "Measured on PbO (litharge (tetragonal), P4/nmm): density 9.3 g/cm³.", "Measured on PbO (litharge (tetragonal), P4/nmm): density 9.35 g/cm³.", "Measured on PbO (β (yellow)): formation enthalpy -51.94 kcal/mol (298 K).", "Measured on PbO (phase not stated): formation enthalpy -217.32 kJ/mol (298.15 K).", "Measured on PbO (litharge, P4/nmm): formation enthalpy -217.3 kJ/mol (298 K).", "Measured on PbO (P4/nmm): smallest direct gap 2.84 eV (300 K, optical absorption).", "Measured on PbO (P4/nmm): volume 19.83 Å³/atom (295 K, diffraction).", "Measured on PbO (P4/nmm): volume 19.68 Å³/atom (77 K, diffraction)."], "notes_on_the_results": {"notes": ["Through its 5 O, Pb shares edges with 8 Pb, and corners with 4 Pb (Pb–O–Pb 151 to 154°).", "The strongest bonds, judged by their lengths, form layers, and the shortest contact between those is Pb–Pb at 4.12 Å.", "The crystal lies 69 meV per atom above another structure of this formula, a measured one (COD 9012701) in space group P4/nmm. That structure has a formation energy of −1.271 eV per atom and 19.9 Å³ per atom, and is listed with 4 atoms in its primitive cell. On its own mesh of k-points, that structure's gap is 1.6 eV in r²SCAN+rVV10.", "No moments survive from a start with parallel spins.", "The band gap is indirect, from Γ to a point near k = (0.44, 0, 0.44). The least direct gap lies at a point near k = (0.5, 0, 0.44). Here k is in the reciprocal axes of the conventional cell."]}, "run_times": {"relaxation_and_ground_state": ["The learned potential PET-MAD, first guess at the structure, which DFT may not use (4 atoms): 10 s on 4 vCPUs (AMD EPYC).", "r²SCAN+rVV10 single point, 2 runs (4 atoms): 4 s (64 k-points) and 8 s (100 k-points, spin-polarised) on 4 vCPUs (AMD EPYC).", "r²SCAN+rVV10 relaxation, 2 runs (4 atoms): 10 s (100 k-points, 8 steps) and 22 s (432 k-points, 6 steps) on 4 vCPUs (AMD EPYC).", "r²SCAN+rVV10 single point with band energies, 3 runs (4 atoms, 100 k-points): from 5 s (bands at 30 k-points) to 9 s (bands at 111 k-points) on 4 vCPUs (AMD EPYC), summing to 22 s.", "r²SCAN+rVV10+SOC single point with band energies (4 atoms, 64 k-points, bands at 12 k-points): 8 s on 4 vCPUs (AMD EPYC).", "r²SCAN+rVV10+SOC single point with band energies (4 atoms, 64 k-points, with a search for the band edges over many further k-points): 6 s on 16 vCPUs (AMD EPYC).", "Together these used 7.2 vCPU-minutes."]}}